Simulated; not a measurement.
{"material": "amorphous Zr₇₆Cu₂₄", "nominal_atomic_percent": {"Cu": 24.0, "Zr": 76.0}, "how_its_cells_were_made": "The learned potential PET-MAD-S 1.6 cooled 6 melts of about 100 atoms (starting temperature 1800 to 2100 K) at 14 to 42 K/ps, with its pressure corrected to DFT's, to 45% of their starting temperature, and then to 300 K in a few ps. VASP, in r²SCAN at one k-point, without spin, then relaxed each glass's atoms and volume at 0 K. So fast a quench leaves more disorder than a real glass has, and the composition may really crystallise or unmix.", "cell": "Number 1 of 6. One cell's values scatter about the glass's.", "atoms_in_the_cell": {"Cu": 24, "Zr": 76}, "structure": {"method": "A learned potential's quench, relaxed in r²SCAN by VASP.", "cubic_cell_side_angstrom": 12.698, "positions_angstrom": {"Cu": [[7.04, 8.74, 8.86], [8.65, 6.82, 9.56], [7.92, 12.22, 4.89], [10.6, 5.28, 10.33], [3.06, 4.03, 9.6], [11.39, 11.17, 1.82], [4.18, 7.39, 0.24], [1.61, 12.12, 5.2], [5.32, 1.05, 10.89], [2.13, 3.9, 5.44], [10.39, 11.06, 7.05], [6.62, 2.3, 8.34], [0.46, 11.17, 11.11], [9.15, 3.63, 6.39], [10.97, 10.04, 10.88], [4.05, 0.0, 0.39], [1.75, 7.35, 12.13], [11.75, 5.96, 3.13], [3.23, 7.52, 7.42], [11.01, 0.9, 1.92], [12.36, 10.73, 8.78], [3.77, 5.95, 2.41], [5.09, 10.7, 1.29], [9.56, 9.84, 0.66]], "Zr": [[10.11, 12.3, 9.41], [4.77, 3.7, 3.63], [8.25, 4.36, 8.82], [3.37, 6.63, 10.18], [6.57, 6.61, 3.57], [7.59, 3.74, 3.07], [8.17, 9.9, 10.97], [0.45, 1.34, 3.64], [4.6, 9.78, 8.39], [0.45, 2.91, 0.69], [8.46, 1.92, 0.93], [1.4, 7.33, 2.06], [5.58, 3.95, 10.51], [3.3, 11.92, 10.64], [1.55, 5.33, 7.6], [3.76, 6.14, 5.19], [9.49, 1.79, 4.39], [2.05, 11.8, 7.85], [12.54, 7.39, 10.36], [12.38, 9.21, 0.25], [5.13, 9.6, 11.32], [3.26, 1.51, 5.35], [12.05, 0.53, 6.76], [10.62, 8.34, 5.71], [10.7, 11.62, 4.37], [0.97, 10.09, 2.97], [0.87, 12.51, 0.7], [8.86, 0.89, 7.26], [0.66, 6.98, 5.05], [5.59, 6.41, 8.3], [4.37, 3.82, 7.29], [6.81, 12.16, 12.58], [2.06, 9.4, 10.02], [10.76, 2.74, 11.65], [0.01, 10.25, 6.0], [11.06, 2.86, 8.46], [11.99, 5.75, 0.32], [8.68, 11.84, 2.3], [8.36, 4.56, 11.96], [4.18, 1.21, 8.4], [0.59, 8.15, 7.75], [1.36, 4.5, 3.08], [5.94, 0.81, 2.85], [2.86, 9.53, 5.59], [5.49, 2.49, 0.48], [2.83, 4.78, 0.07], [5.65, 8.5, 5.74], [10.97, 8.52, 2.68], [9.8, 7.52, 11.84], [11.05, 5.94, 7.7], [6.71, 12.04, 9.2], [8.16, 7.16, 6.81], [5.93, 5.36, 0.95], [10.15, 8.87, 8.66], [0.15, 0.97, 10.1], [6.53, 6.94, 11.17], [7.02, 8.79, 1.05], [9.64, 5.59, 4.61], [6.67, 4.77, 5.95], [1.38, 2.41, 7.77], [10.81, 3.54, 2.42], [11.98, 3.58, 5.5], [5.03, 11.75, 6.29], [8.11, 1.7, 10.62], [2.89, 2.06, 1.82], [8.93, 6.27, 1.7], [4.09, 8.54, 2.93], [7.83, 10.36, 6.83], [2.68, 9.9, 0.43], [8.38, 8.97, 3.98], [2.66, 2.04, 11.42], [6.1, 10.7, 3.71], [3.2, 11.91, 3.04], [10.23, 12.39, 12.33], [6.47, 1.68, 5.69], [0.52, 4.24, 10.45]]}}, "density": {"method": "The volume that VASP's r²SCAN gave after the learned potential's quench.", "known_error": "Against 31 measured amorphous metals it was 3% high on average, and its root-mean-square error in a change was 9%.", "g_per_cm3": 6.86}, "resistivity": {"method": "Calculated by the Kubo–Greenwood formula, in r²SCAN without spin, by our plane-wave PAW DFT code, at 500 eV on a shifted 3×3×3 mesh. The formula's delta function is broadened to a half-width of 0.1 eV at 1/e of its height. The conductivity is averaged over the axes. The structure is VASP's relaxed one, with no thermal motion, so the temperature enters only by the Fermi function. Spin–orbit coupling, localisation beyond the cell, and a real sample's impurities, voids and surfaces are left out.", "known_error": "It narrowly missed our bar on 93 measured amorphous metals with under 40% of Mn, Fe and Co. It was about 10% low on average, and the root-mean-square error of the logarithm was 26% (32% among films), against 53% for one constant. By a split made afterwards, the 71 that are based on transition metals give 21% against 28%, with 83% of clearly different pairs in the right order, where our bar is 85%. All ten that measure over 300 µΩ cm came out at 0.4 to 0.7 of that. Only one of the 93 held nitrogen, and none was a boride or phosphide of an early transition metal.", "at_300_k_microohm_cm": 154.0, "at_other_broadenings_microohm_cm": {"0.05 eV": 151.0, "0.2 eV": 148.0, "0.4 eV": 143.0}, "notes_on_the_results": {"cautions": ["Among the checked alloys that were calculated at 100 to 200 µΩ cm, one constant did as well as this method (22%), so a small difference from another such alloy may not be real."]}}, "density_of_states": {"method": "Our sums over the same levels, in r²SCAN without spin, by our plane-wave PAW DFT code, each broadened by exp(−x²/s²) with s = 0.15 eV, and counting both spins.", "known_error": "It wasn't checked against measurements. A measured Sommerfeld coefficient is larger than the bare one, by the electrons' coupling to vibrations and spins.", "at_the_fermi_level_per_ev_and_atom": 1.1}, "run_times": ["r²SCAN ground state and Kubo–Greenwood sums in our DFT code (100 atoms): 447 s on 16 vCPUs (AMD EPYC)."]}